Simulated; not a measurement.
{"formula": "CaCrO4", "space_group": "I4_1/a", "property": "lattice thermal conductivity", "of": {"temperature_K": 600}, "method": {"name": "the phonons' Boltzmann equation with three-phonon, four-phonon and isotope scattering, and wave-like tunnelling between branches, on forces from r²SCAN", "program": "The DFT code, phono3py 4.13 and FourPhonon 1.3, with our own scripts for the force constants", "known_error": "In our test of r²SCAN near 300 K on 7 crystals with such strongly damped phonons, it was typically a factor of 1.4 from the measured value, and mostly too low."}, "notes": ["The crystal is taken as perfectly ordered, and any mixing of its elements on one kind of site, as in a solid solution, would usually lower the conductivity, and greatly if their masses differ widely.", "The conductivity is a mean over directions, for the perfect lattice as it is at 0 K, whether or not that survives to this temperature.", "The force constants were fitted to the forces in 118 randomly displaced supercells, with Born charges found by perturbation theory with r²SCAN.", "The strongest bonds set the cubic forces' share, which says little of a loosely held atom.", "The carriers' medians are weighted by the heat that each mode carries, and that of the free path needn't be the product of the other two. These medians follow whichever modes still carry the heat, so more scattering can raise them.", "Branches are counted from the lowest at each wavevector.", "The phonons' mesh has 810 wavevectors, and a listed mode's share of the heat is that of all its equivalent wavevectors together. The modes nearest Γ also stand for the longer waves that the mesh misses, so their shares, and those of the lowest frequencies, depend on the mesh. The four-phonon rates are sampled at random, so the lifetime and share of a mode that is scattered mostly that way can be far off.", "Tunnelling between branches is in the conductivity, and is left out of the shares of the heat and of the medians.", "Wavevectors q are in the reciprocal axes of the conventional cell.", "The remaining notes are on the crystal's structure and ground state.", "The gap in r²SCAN is typically 20 to 30% too narrow, by our tests."], "caution": "Some of these results are doubtful; see the notes after them.", "values": {"conductivity_W_per_m_K": 2.0, "conductivity_by_axis_W_per_m_K": {"a": 2.2, "b": 2.2, "c": 1.6}, "isotopically_pure_conductivity_W_per_m_K": 2.0, "conductivity_in_100_nm_grains_W_per_m_K": 1.9, "conductivity_by_axis_within_one_100_nm_grain_W_per_m_K": {"a": 2.1, "b": 2.1, "c": 1.6}, "frequency_below_which_heat_is_carried_in_100_nm_grains_cm-1": {"50%": 99, "90%": 429}, "percent_of_heat_by_the_lowest_three_branches_in_100_nm_grains": 63, "lattice_thermal_diffusivity_mm2_per_s": 0.67, "isochoric_heat_capacity_MJ_per_m3_K": 3.03, "heat_carriers": {"median_free_path_nm": 3.4, "median_speed_km_per_s": 2.9, "median_lifetime_ps": 1.2, "percent_of_heat_capacity_that_carries_half_the_heat": 2.2}, "frequency_below_which_heat_is_carried_cm-1": {"50%": 94, "90%": 414}, "percent_of_heat_by_frequency_cm-1": {"0 to 100": 54, "100 to 200": 29, "200 to 300": 4, "300 to 400": 2, "400 to 500": 2, "500 to 600": 0, "600 to 700": 0, "700 to 800": 0, "800 to 900": 2, "900 to 1000": 7}, "percent_of_heat_by_branch": {"1": 22, "2": 19, "3": 24, "4": 4, "5": 4, "6": 3, "7 to 36": 24}, "modes_that_carry_the_most_heat": [{"branch": 3, "at": "q = (1/9, 0, 0)", "equivalent_wavevectors": 4, "frequency_cm-1": 48, "speed_km_per_s": 6.5, "lifetime_ps": 4.9, "percent_of_heat": 3.9}, {"branch": 3, "at": "q = (1/9, 0, 1/5)", "equivalent_wavevectors": 8, "frequency_cm-1": 59, "speed_km_per_s": 6.2, "lifetime_ps": 2.9, "percent_of_heat": 3.4}, {"branch": 1, "at": "q = (1/9, 1/9, 0)", "equivalent_wavevectors": 4, "frequency_cm-1": 34, "speed_km_per_s": 4.0, "lifetime_ps": 8.4, "percent_of_heat": 2.1}, {"branch": 1, "at": "q = (1/9, 0, 1/5)", "equivalent_wavevectors": 8, "frequency_cm-1": 29, "speed_km_per_s": 3.1, "lifetime_ps": 5.8, "percent_of_heat": 1.6}, {"branch": 3, "at": "q = (0, 0, 1/5)", "equivalent_wavevectors": 2, "frequency_cm-1": 34, "speed_km_per_s": 5.8, "lifetime_ps": 6.9, "percent_of_heat": 1.6}, {"branch": 3, "at": "q = (1/9, 1/9, 1/5)", "equivalent_wavevectors": 8, "frequency_cm-1": 74, "speed_km_per_s": 5.8, "lifetime_ps": 1.7, "percent_of_heat": 1.6}, {"branch": 2, "at": "q = (1/9, 0, 1/5)", "equivalent_wavevectors": 8, "frequency_cm-1": 34, "speed_km_per_s": 3.7, "lifetime_ps": 3.6, "percent_of_heat": 1.5}, {"branch": 1, "at": "q = (1/9, 0, 0)", "equivalent_wavevectors": 4, "frequency_cm-1": 25, "speed_km_per_s": 4.0, "lifetime_ps": 4.6, "percent_of_heat": 1.4}], "heat_capacity_weighted_anharmonic_linewidth_percent_of_frequency": 5.3, "cubic_forces_at_classical_thermal_displacements_percent_of_harmonic": 20, "four_phonon_percent_of_heat_carrying_phonons_scattering": 20, "tunnelling_percent_of_conductivity": 28}, "structure": {"origin_choice": 2, "cell": {"a": 5.034, "c": 11.662}, "sites": [["Ca", "4a", 0, 0.25, 0.125], ["Cr", "4b", 0, 0.25, 0.625], ["O", "16f", 0.1232, 0.0064, 0.7025]], "relaxed_in": "r²SCAN", "starting_structure": "a calculated one from the Open Quantum Materials Database"}, "ground_state": {"method": "r²SCAN", "program": "dft", "energy_above_hull_meV_per_atom": 27, "magnetic_order": "none"}, "notes_on_the_results": {"notes": ["The conductivity would be 64% higher without four-phonon scattering, and unchanged in the relaxation-time approximation. The rise without four-phonon scattering is more than those collisions' share suggests, partly since it rests on modes with little other scattering, which are sampled coarsely.", "Our own correction for the longest sound waves, which phono3py's mesh samples poorly, gives 7% of the conductivity.", "The grains' walls are taken to scatter every phonon. The conductivity in grains includes 0.58 W/(m K) of tunnelling, which was calculated again with the walls' scattering added to the modes' widths. The values by axis within one grain include tunnelling.", "Tunnelling isn't calculated again for the mean values without four-phonon scattering and with one isotope of each element, but is held at 0.58 W/(m K).", "By the fitted force constants, the lowest optical mode at Γ is 135 cm⁻¹, with 81% of its kinetic energy on O and 18% on Ca; and the lowest mode of the waves that double the cell, at the zone-boundary point q = (0, 0, 1), is 84 cm⁻¹, moving the atoms mostly perpendicular to c, with 42% of its kinetic energy on O, 30% on Ca and 28% on Cr. A mode can be low because its atoms are heavy, so these shares needn't show which atom is held most loosely.", "At 600 K its phonons are strongly damped. Heat then also shifts their frequencies, which is left out, and can change the value by a third or more.", "A separate calculation of its harmonic spectrum, by frozen waves, found no imaginary mode at its own wavevectors.", "The remaining notes are on the crystal's structure and ground state.", "The crystal lies 27 meV per atom above another structure of this formula, a measured one (COD 1010939) in space group I4_1/amd."]}, "run_times": {"this_property": ["Drawing of randomly displaced supercells: 2 s on 4 vCPUs (AMD EPYC).", "r²SCAN single point, 44 runs: from 6 s (60 atoms, 6 k-points) to 14 s (60 atoms, 12 k-points) on 16 vCPUs, summing to 6.2 min.", "r²SCAN single point, 78 runs: from 9 s (36 atoms, 6 k-points) to 60 s (60 atoms, 4 k-points) on 4 vCPUs, summing to 25 min.", "r²SCAN DFPT permittivity and Born charges with their ground state (12 atoms, 128 k-points, further k-points of its own for the field's response): 9 s on 16 vCPUs (AMD EPYC).", "phono3py and FourPhonon, phonon Boltzmann transport with three-phonon scattering and randomly sampled four-phonon processes, after a fit of force constants to given forces (12 atoms, 810 three-phonon q-points): 3.6 min on 16 vCPUs (AMD EPYC).", "Together these used 4.3 vCPU-hours."]}}